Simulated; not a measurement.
{"property": "adsorption energy", "adsorbate": "HexSH", "adsorbate_name": "hexanethiol", "adsorbate_formula": "C6H14S", "surface": "α-cristobalite SiO₂(101) with 4.9 single silanols per nm²", "series": ["Adsorption of H2S and the thiols, RSH, on α-cristobalite SiO₂(101) with 4.9 single silanols per nm², changing the group R", "Adsorption of HexSH on hydroxylated crystalline oxides, changing the oxide", "Adsorption of HexSH on the metals, nitrides and oxides that meet in selective deposition, changing the surface"], "definition": "The energy of the slab with one adsorbate, less those of the relaxed clean slab and the free adsorbate, so that a negative one means binding. It has no zero-point, thermal or spin–orbit term.", "method": "Plane-wave PAW DFT, with a dipole correction and Gaussian smearing of 0.01 eV, extrapolated to none. r²SCAN+rVV10 relaxed the slabs at a cutoff of 570 eV with the Γ point. rev-vdW-DF2, RPBE-D3, HSE06-D3 and ωB97M-V are self-consistent single points on those structures, at 510 eV (570 for ωB97M-V). D3 is the dftd3 library's, with zero damping for RPBE and Becke–Johnson damping for HSE06. The free adsorbate is in a box, at Γ, relaxed from a conformer that the learned potential OrbMol chose. The DFT code's cutoffs are the middle of a smooth edge, and its single points have its search for lower electronic states. The slab's runs have no spin, and that with the adsorbate was tested for a magnetic state.", "slab": "The slab was cut from the bulk crystal, with two sheets of tetrahedra. Its lowest layers are held at the bulk's places, and their cut bonds are capped with H. Its top was annealed with the learned potential PET-MAD-S 1.6, and r²SCAN+rVV10 then chose among several forms. Its cell has 64 O, 32 Si and 16 H, and one adsorbate on one side, which is 0.61 per nm².", "search": "The learned potential PET-MAD with D3 and another learned potential proposed poses from 240 starts and 48 further moves. DFT took a few steps in 10 trials, and went on to relax 4. The search was for the whole molecule, and didn't look for its reactions, whose products may lie much lower. Starts were put in contact, so a barrier may lie between the gas and a structure here.", "known_errors": "Against 14 measured energies of small molecules on hydroxylated silica, r²SCAN+rVV10 failed our check. It missed them by 0.51 eV on average (95% of their mean), mostly binding too strongly, and changes between like cases by 0.30 eV (326%). The other methods' errors in the energies were 83% in rev-vdW-DF2, 78% in RPBE-D3, 101% in HSE06-D3 and 93% in ωB97M-V. All but one of those cases set a powder against the best site of a small patch of glass, which has deep hollows and strained Si. They leave out additions across a Si–O bond, by a rule made after the first results. On quartz, the one crystal, r²SCAN+rVV10's error was 5%. In 76 adsorptions of molecules on silicon and, less often, its oxide and nitride, mostly weak ones, the mean differences from our values corrected to CCSD(T) were 8% (0.05 eV) for r²SCAN+rVV10, 10% for rev-vdW-DF2, 12% for ωB97M-V, 15% for RPBE-D3 and 17% for HSE06-D3. In 70 random cases, two searches that were at least as thorough as this one differed by over 0.05 eV in five (by up to 1.2 eV, or about 50%), and in a sixth only one of them found a minimum with the molecule whole. So a lower structure is missed in a few per cent or more. In 25 cases, 1.3 to 2 times the area moved the energy by 0.02 eV on average (1%), and 0.19 at most. In 27 cases on nine crystalline faces, a slab half as thick again moved it by 0.01 eV on average (1%) and 0.08 at most, but on rutile TiO₂(110) the thickness moved it by up to 0.3 eV (12%).", "adsorption_energy_eV": {"r²SCAN+rVV10": -0.82, "rev-vdW-DF2": -0.75, "RPBE-D3": -0.75, "HSE06-D3": -0.9, "ωB97M-V": -0.82}, "agreement": "The 5 functionals agree on the sign. They span 0.15 eV, or 18% of r²SCAN+rVV10's value.", "log10_of_the_desorption_rate_per_s": {"about": "Only an estimate, which takes the binding energy for the barrier. Its prefactor of 1e16 per second is assumed, and could be off by two or three powers of ten. Each 0.1 eV of error in the energy is about another, and r²SCAN+rVV10 mostly binds too strongly, so the true rate is probably higher, and may lie outside the range. A reaction may come first.", "150 °C": {"r²SCAN+rVV10": 6, "range_over_the_functionals": [5, 7]}, "300 °C": {"r²SCAN+rVV10": 9, "range_over_the_functionals": [8, 9]}}, "in_r²SCAN+rVV10": {"geometry": {"about": "A bond here is a distance within 0.4 Å of the sum of two covalent radii, or 0.3 Å with H.", "binding": "No atom of it is within bonding distance of the surface. It accepts 1 hydrogen bond.", "hydrogen_bonds_ang": [{"surface O–H···S": 2.22}], "height_of_its_lowest_C_over_the_outermost_O_ang": 1.3, "its_most_changed_bonds_free_and_adsorbed_ang": {"S–C": [[1.823, 1.833]]}, "largest_move_in_the_slab_but_for_H_ang": {"O": 0.18}, "shortest_distance_to_its_periodic_images_ang": 7.13}, "parts_of_the_energy_eV": {"straining_the_slab": 0.07, "straining_the_adsorbate": 0.02, "joining_the_two_in_those_shapes": -0.91}, "rVV10's_term_within_the_whole_eV": -0.39, "bader_charges_e": {"net_on_the_adsorbate's_atoms": 0.06, "at_its_closest_bonds_before_and_after": {"surface H (which had bonds to 1 O)": [0.62, 0.62], "adsorbate S (which had bonds to 1 C and 1 H)": [0.0, -0.06]}}, "dipole_of_the_free_adsorbate_debye": 1.62, "shift_of_the_vacuum_level_on_adsorption_eV": -0.06, "other_relaxed_structures": [{"binding": "No atom of it is within bonding distance of the surface. It accepts 1 hydrogen bond.", "energy_from_the_same_zero_eV": -0.79}, {"binding": "No atom of it is within bonding distance of the surface. It donates 1 hydrogen bond and accepts 1 hydrogen bond.", "energy_from_the_same_zero_eV": -0.77}], "structure": {"about": "In Å, from the slab's nearest atom, with z along the outward normal.", "cell_ang": [[12.857, 0.0, 0.0], [-2.052, 12.692, 0.0], [0.0, 0.0, 32.0]], "adsorbate": ["C 6.99 -2.73 0.69", "C 6.30 -1.95 1.81", "C 5.53 -0.75 1.29", "C 4.79 0.02 2.38", "C 3.98 1.21 1.88", "C 2.92 0.87 0.84", "S 1.67 -0.33 1.42", "H 7.49 -3.63 1.06", "H 7.73 -2.11 0.19", "H 6.26 -3.04 -0.06", "H 7.04 -1.63 2.55", "H 5.61 -2.61 2.35", "H 6.22 -0.07 0.76", "H 4.82 -1.10 0.54", "H 5.51 0.37 3.13", "H 4.12 -0.67 2.91", "H 4.65 1.94 1.42", "H 3.50 1.70 2.72", "H 2.35 1.76 0.57", "H 3.35 0.49 -0.09", "H 2.31 -1.45 1.07"], "nearest_atoms_of_the_slab": ["H 0.00 0.00 0.00", "O 3.08 -2.95 -0.61", "O 4.62 -1.22 -1.96", "O 8.97 0.00 -0.93", "O 5.23 3.19 -0.93", "H 6.15 3.17 -0.62", "O 5.74 -4.54 -2.39", "H 0.56 -3.07 -0.55", "O 0.90 2.00 -1.93", "O 3.43 2.14 -2.61", "H 9.87 -0.07 -0.58", "H 3.35 -3.87 -0.52", "O 7.16 -1.04 -2.62", "O 8.33 -4.40 -1.95", "Si 8.71 -0.68 -2.39", "O 6.71 -6.13 -0.62", "Si 3.36 -2.23 -2.04", "Si 7.06 -5.40 -2.03", "O -0.72 0.35 -0.56", "O 2.03 -1.36 -2.37", "O 9.52 -2.06 -2.53", "Si 4.98 2.51 -2.39", "O 5.79 1.13 -2.51", "Si 5.69 -0.44 -2.89", "Si 1.96 2.76 -2.88", "H 7.10 -7.00 -0.46", "O -0.33 -3.27 -0.88", "H 4.44 -6.33 -0.62"]}}, "orbital_levels_from_the_vacuum_eV": {"about": "A thin slab's edges differ from a thick crystal's, and may be those of either face. An empty level within 1.2 eV of the vacuum is left out.", "r²SCAN+rVV10": {"clean_slab_over_the_whole_zone": {"highest_filled": -8.31, "lowest_empty": -1.59}, "free_adsorbate": {"highest_filled": -5.74}, "with_the_adsorbate_on_the_mesh": {"highest_filled": -6.42, "lowest_empty": -1.53, "shares_of_those_on_the_adsorbate": [0.88, 0.1]}}, "HSE06": {"clean_slab_over_the_whole_zone": {"highest_filled": -9.17, "lowest_empty": -1.4}, "free_adsorbate": {"highest_filled": -6.36}, "with_the_adsorbate_on_the_mesh": {"highest_filled": -7.0, "lowest_empty": -1.32, "shares_of_those_on_the_adsorbate": [0.88, 0.14]}}}, "runs_below": "They are those on the slab with its adsorbate, and any that ran out of memory. The references' had like inputs, and are left out with their warnings. The first steps were stopped after six on purpose, which the DFT code can call a failure.", "run_times": ["run in the DFT code that needed more memory, 4 runs: 40 to 118 s each on 8 vCPUs (AMD EPYC).", "relaxations with a learned potential, and not DFT (133 atoms): 50 s on one shared H100.", "search for poses with the learned potential PET-MAD-S 1.6.0 and D3 (133 atoms): 2,037 s on 16 vCPUs (AMD EPYC).", "r²SCAN+rVV10 first steps from several poses in the DFT code, 3 runs (133 atoms): 214 to 484 s each on 8 vCPUs (AMD EPYC).", "r²SCAN+rVV10 relaxation, 4 runs (133 atoms): 38 to 393 s each on 8 vCPUs (AMD EPYC).", "r²SCAN+rVV10 single point, 3 runs (133 atoms): 79 to 168 s each on 16 vCPUs (AMD EPYC, Intel Xeon).", "rev-vdW-DF2 and RPBE single points (133 atoms): 73 s on 8 vCPUs (AMD EPYC).", "HSE06 single point (133 atoms): 15 s on one H200.", "ωB97M-V single point (133 atoms): 22 s on one H200."]}